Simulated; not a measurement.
{"material": "amorphous SiO₂/largely crystalline HfO₂ with an oxide layer of 75% Dy and 25% Zr", "family": "dipole layers between amorphous silica and largely crystalline hafnia", "design": {"dopant": "Dy", "codopant": "Zr", "share": 25}, "added_cations_1e14_per_cm2": {"Dy": 5.44, "Zr": 1.81}, "method": "Learned potentials made this structure. NEP89 quenched the two films, and PET-MAD relaxed them, and then, with every mass set to 25 u, melted the middle of the stack at 5000 K, held it at 3200 K for 4.5 ps, cooled it to 1400 K in 9 ps and then to 100 K, and relaxed it. r²SCAN in our DFT code at 500 eV (PAW, Γ point, dipole correction) then relaxed it for up to 12 steps, towards 0.12 eV/Å. Atoms tagged 0 stayed where the potentials put them, and those tagged 2 moved as one body. The undoped stacks' and crystalline oxides' values were calculated beforehand in our DFT code, with the same PAW files. A threshold shift is the vacuum step of a blank, which is the same stack with a layer of HfO₂, less this stack's. The learned potential is poor for open 4f shells, so it melted Y in place of Dy, and only the DFT relaxation tells the two apart. There Dy is trivalent, with its 4f electrons held in the core, so their levels are left out of the gap.", "check_against_measurements": "This method missed its check: for six elements, differences between mean shifts were 0.32 V off, where 0.25 was allowed and predicting no change gives 0.44. That supports a large change's direction, and not its size. The other quantities are unchecked. Measured with Dy alone, in other stacks: about −0.25 V from a 1 nm cap, of which an unknown share reached the interface (Van Elshocht et al., Journal of Vacuum Science and Technology B 27, 209, 2009). No measured shift was compared for Zr.", "limits": "There is no silicon channel, gate metal or fixed charge, and the layer was put at the interface by hand. The potentials have no explicit long-range electrostatics. PET-MAD's energies favour large dipoles more than r²SCAN's do, so it probably exaggerates differences between layers. The slab's free faces can set its gap. The melt's height is fixed by an assumed volume for each oxide, which the added thickness mostly repeats.", "note": "This is one small glass. Its step scatters from glass to glass by 0.6 to 1.2 V, depending on the layer, so only the mean of many is a prediction. A state's shares are as our DFT code divides it among the atoms, and another division would give other shares.", "caution": "Some of these results are doubtful; see the notes after them.", "zero_of_the_shifts": "The blank only adds HfO₂ to HfO₂, which should shift nothing, yet its vacuum step lies 0.26 ± 0.05 V from that of the stack with no layer, for an unknown cause. So the zero of these shifts is unsure by about that much, and those from the blank were mostly more negative than the measured ones.", "threshold_shift_of_all_cells_V": {"mean": -0.361, "standard_error": 0.074, "cells": 127, "mean_from_the_stack_with_no_layer": -0.1}, "r2SCAN": {"vacuum_step_hafnia_less_silica_eV": -0.248, "slab_gap_eV": 4.268, "highest_filled_state_shares": {"Si": 0.0, "O": 0.96, "Hf": 0.04, "Dy": 0.0, "Zr": 0.0}, "lowest_empty_state_shares": {"Si": 0.3, "O": 0.62, "Hf": 0.0, "Dy": 0.07, "Zr": 0.01}, "threshold_shift_V": -0.373, "largest_force_left_eV_per_angstrom": 0.117, "dopants": {"Dy": {"effective_coordination_number": 4.98, "oxygen_bond_angstrom": 2.236, "share_of_its_oxygens_on_Si": 0.52, "share_of_its_oxygens_on_Hf": 0.44}, "Zr": {"effective_coordination_number": 5.53, "oxygen_bond_angstrom": 2.105, "share_of_its_oxygens_on_Si": 0.42, "share_of_its_oxygens_on_Hf": 0.5}}, "Si_O_Si_bridges": 43, "oxygens_on_one_Si": 11, "O_O_bonds": 0}, "structure_from_the_learned_potentials": {"cell_angstrom": [10.5, 10.5, 30.0], "elements": "Si O O Si Si O O O O Si O O O Si O Si O Si O O O O Si O Si Si Si Si O O Si O O O Si Si Si Si O O O O Si O O O Si O O O O O O O O Si O O O O O O O O O Si O Si O Si O Si O O O Hf O O Hf O Hf Hf Hf O O Hf Hf O Hf O O O Hf O Hf O O O O O Hf Hf O O Hf O Hf O O O O O O Hf Hf O O Hf O O O O O Hf O Hf O O O Hf O Hf O O O Hf Hf O O Hf O O O O O O Dy O O O Dy Dy O Zr O O O O Dy Zr Dy O O Dy O", "tags": "011110101110101011011100011100110011010010000101001111111101111000100001212211212121211222211211112122212211112111122122121122222212211212112121111111111111111111111", "positions_angstrom": [[6.169, 8.598, 8.876], [2.206, 8.282, 11.209], [9.595, 2.971, 10.405], [3.348, 8.276, 12.35], [9.334, 0.652, 14.294], [3.147, 6.063, 7.117], [1.509, 3.586, 11.731], [7.966, 6.501, 6.374], [5.606, 8.042, 10.265], [7.464, 8.688, 14.174], [5.76, 1.554, 15.837], [3.481, 0.656, 8.537], [9.315, 1.39, 12.841], [1.668, 5.991, 7.807], [6.863, 8.346, 12.715], [1.436, 3.488, 6.508], [4.547, 7.232, 12.205], [4.497, 0.726, 12.004], [7.749, 8.847, 9.067], [1.101, 4.124, 14.177], [5.136, 1.022, 10.564], [4.156, 5.556, 14.238], [9.06, 3.06, 6.854], [9.16, 4.525, 7.498], [2.323, 1.757, 8.724], [8.659, 1.847, 11.45], [5.17, 4.785, 13.208], [1.151, 7.187, 10.704], [2.502, 4.258, 5.495], [5.231, 5.897, 5.717], [8.729, 7.777, 9.843], [7.333, 2.691, 11.547], [0.892, 1.212, 9.246], [1.892, 6.64, 9.287], [6.131, 7.302, 11.669], [5.416, 0.539, 14.627], [6.396, 6.218, 6.861], [3.177, 6.754, 14.869], [6.425, 4.864, 7.798], [9.197, 1.808, 7.887], [8.358, 1.363, 15.38], [5.918, 7.503, 7.716], [6.14, 3.351, 7.221], [2.119, 2.193, 7.172], [5.834, 2.175, 8.291], [2.994, 2.822, 9.81], [3.899, 4.96, 6.144], [3.99, 9.744, 12.232], [10.445, 3.09, 5.913], [4.702, 3.563, 6.472], [0.249, 7.215, 18.909], [3.192, 1.696, 12.256], [1.031, 6.049, 11.867], [9.559, 4.598, 12.642], [6.257, 5.647, 12.231], [3.004, 3.116, 11.433], [4.208, 4.029, 12.069], [2.674, 7.858, 13.76], [7.493, 2.953, 6.339], [6.2, 3.951, 14.161], [7.761, 6.913, 10.85], [10.205, 7.999, 10.529], [1.896, 3.285, 16.795], [9.209, 6.753, 8.705], [0.376, 6.528, 6.886], [5.028, 0.92, 8.955], [8.844, 9.582, 14.088], [9.854, 1.72, 9.369], [5.696, 10.062, 8.455], [9.309, 6.097, 7.256], [1.32, 4.409, 7.868], [0.664, 4.619, 12.679], [7.31, 10.277, 22.687], [0.348, 0.757, 14.91], [2.056, 2.542, 24.453], [5.56, 3.913, 22.978], [5.466, 4.269, 20.822], [8.898, 1.654, 20.259], [3.812, 6.497, 24.081], [3.773, 4.535, 18.834], [2.06, 3.912, 22.98], [5.531, 8.43, 19.355], [9.059, 9.163, 22.98], [7.252, 9.841, 19.158], [5.563, 5.352, 24.504], [7.298, 0.562, 20.718], [0.265, 5.674, 20.381], [7.308, 7.751, 22.496], [0.312, 6.498, 24.081], [0.307, 7.75, 22.496], [9.06, 7.793, 24.454], [5.575, 6.79, 20.674], [2.008, 8.293, 19.312], [5.562, 0.102, 24.503], [2.101, 3.092, 18.882], [2.444, 0.699, 16.773], [9.006, 6.8, 20.581], [1.914, 8.726, 17.268], [2.057, 7.792, 24.456], [7.358, 4.423, 19.114], [2.059, 9.162, 22.982], [7.312, 6.498, 24.08], [3.805, 7.75, 22.497], [9.199, 4.245, 20.814], [0.31, 1.249, 24.078], [0.31, 10.276, 22.69], [0.222, 0.687, 20.514], [2.017, 6.72, 20.652], [2.012, 1.585, 20.411], [0.232, 1.843, 18.608], [0.306, 2.5, 22.494], [3.863, 2.043, 18.798], [3.829, 9.824, 18.89], [9.028, 3.243, 18.809], [7.31, 5.774, 20.535], [9.06, 0.101, 24.504], [3.803, 2.5, 22.494], [5.514, 3.338, 18.925], [0.312, 5.027, 22.691], [2.061, 0.101, 24.504], [5.918, 4.406, 16.988], [5.557, 2.543, 24.449], [0.289, 4.497, 18.687], [3.785, 5.717, 20.443], [2.063, 5.35, 24.505], [3.81, 1.249, 24.079], [9.057, 2.543, 24.45], [3.81, 5.026, 22.69], [5.558, 7.793, 24.452], [9.06, 3.914, 22.978], [5.482, 9.683, 20.952], [7.311, 1.25, 24.077], [3.809, 10.276, 22.69], [9.034, 9.324, 17.304], [2.009, 4.226, 20.757], [5.559, 9.164, 22.979], [3.826, 0.66, 20.392], [7.305, 2.502, 22.493], [5.722, 1.658, 20.285], [9.056, 8.426, 19.168], [9.061, 5.352, 24.504], [9.052, 9.621, 20.922], [7.311, 5.029, 22.688], [1.935, 6.254, 15.707], [2.183, 9.576, 20.905], [8.911, 3.899, 16.726], [0.526, 4.822, 16.268], [8.962, 0.697, 10.307], [3.885, 0.103, 14.87], [0.336, 9.726, 19.184], [2.237, 1.956, 15.065], [6.096, 6.729, 16.629], [4.202, 7.586, 15.832], [7.112, 3.215, 15.918], [3.835, 7.286, 18.974], [7.272, 2.156, 17.954], [7.475, 7.419, 15.155], [6.429, 9.783, 14.887], [7.25, 0.049, 17.041], [3.633, 9.519, 16.742], [0.447, 10.474, 17.111], [7.205, 7.216, 18.736], [5.636, 8.938, 17.329], [8.078, 4.678, 11.229], [5.609, 1.09, 13.126]]}, "structure_after_r2SCAN": {"cell_angstrom": [10.5, 10.5, 30.0], "elements": "Si O O Si Si O O O O Si O O O Si O Si O Si O O O O Si O Si Si Si Si O O Si O O O Si Si Si Si O O O O Si O O O Si O O O O O O O O Si O O O O O O O O O Si O Si O Si O Si O O O Hf O O Hf O Hf Hf Hf O O Hf Hf O Hf O O O Hf O Hf O O O O O Hf Hf O O Hf O Hf O O O O O O Hf Hf O O Hf O O O O O Hf O Hf O O O Hf O Hf O O O Hf Hf O O Hf O O O O O O Dy O O O Dy Dy O Zr O O O O Dy Zr Dy O O Dy O", "tags": "011110101110101011011100011100110011010010000101001111111101111000100001212211212121211222211211112122212211112111122122121122222212211212112121111111111111111111111", "positions_angstrom": [[6.169, 8.598, 8.876], [2.278, 8.402, 11.059], [9.531, 3.032, 10.306], [3.301, 8.532, 12.303], [9.189, 0.991, 14.231], [3.147, 6.063, 7.117], [1.392, 3.803, 11.558], [7.966, 6.501, 6.374], [5.566, 8.047, 10.238], [7.378, 9.007, 14.122], [5.574, 1.876, 15.722], [3.481, 0.656, 8.537], [9.147, 1.683, 12.77], [1.668, 5.991, 7.807], [6.908, 8.63, 12.622], [1.436, 3.488, 6.508], [4.59, 7.59, 12.34], [4.397, 0.985, 11.955], [7.749, 8.847, 9.067], [0.944, 4.306, 14.039], [5.102, 1.151, 10.534], [3.915, 5.805, 14.086], [9.06, 3.06, 6.854], [9.16, 4.525, 7.498], [2.323, 1.757, 8.724], [8.543, 1.992, 11.331], [4.98, 5.06, 13.088], [1.18, 7.314, 10.647], [2.502, 4.258, 5.495], [5.231, 5.897, 5.717], [8.766, 7.831, 9.829], [7.206, 2.824, 11.338], [0.892, 1.212, 9.246], [1.892, 6.64, 9.287], [6.134, 7.511, 11.697], [5.263, 0.829, 14.54], [6.396, 6.218, 6.861], [2.994, 7.032, 14.759], [6.425, 4.864, 7.798], [9.197, 1.808, 7.887], [8.228, 1.711, 15.32], [5.918, 7.503, 7.716], [6.14, 3.351, 7.221], [2.119, 2.193, 7.172], [5.834, 2.175, 8.291], [2.951, 2.908, 9.728], [3.899, 4.96, 6.144], [3.84, 10.028, 12.161], [10.445, 3.09, 5.913], [4.702, 3.563, 6.472], [-0.014, 7.717, 18.785], [3.113, 1.982, 12.202], [1.021, 6.26, 11.869], [9.459, 4.808, 12.413], [6.15, 5.856, 12.14], [2.897, 3.347, 11.313], [4.061, 4.338, 11.888], [2.513, 8.152, 13.653], [7.493, 2.953, 6.339], [5.96, 4.19, 14.038], [7.802, 7.063, 10.892], [10.258, 8.138, 10.415], [1.662, 3.659, 16.654], [9.209, 6.753, 8.705], [0.376, 6.528, 6.886], [5.028, 0.92, 8.955], [8.75, 9.907, 14.069], [9.854, 1.72, 9.369], [5.696, 10.062, 8.455], [9.309, 6.097, 7.256], [1.32, 4.409, 7.868], [0.557, 4.811, 12.544], [7.036, 10.9, 22.516], [0.219, 1.133, 14.78], [1.782, 3.164, 24.282], [5.286, 4.535, 22.806], [5.207, 4.832, 20.642], [8.629, 2.204, 20.118], [3.538, 7.119, 23.909], [3.504, 5.048, 18.669], [1.786, 4.534, 22.809], [5.266, 8.943, 19.228], [8.785, 9.786, 22.809], [6.99, 10.311, 19.03], [5.288, 5.974, 24.333], [7.024, 1.112, 20.539], [0.009, 6.194, 20.21], [7.034, 8.374, 22.325], [0.038, 7.121, 23.909], [0.033, 8.373, 22.325], [8.785, 8.415, 24.282], [5.311, 7.336, 20.541], [1.74, 8.805, 19.19], [5.287, 0.724, 24.332], [1.841, 3.603, 18.741], [2.258, 1.077, 16.636], [8.738, 7.334, 20.464], [1.632, 9.146, 17.131], [1.783, 8.414, 24.284], [7.091, 4.922, 18.925], [1.785, 9.785, 22.81], [7.037, 7.12, 23.908], [3.53, 8.373, 22.326], [8.923, 4.802, 20.629], [0.036, 1.871, 23.907], [0.036, 10.898, 22.519], [-0.043, 1.223, 20.347], [1.752, 7.266, 20.532], [1.744, 2.136, 20.259], [-0.038, 2.319, 18.448], [0.032, 3.122, 22.323], [3.592, 2.546, 18.63], [3.57, 10.307, 18.726], [8.767, 3.75, 18.662], [7.045, 6.29, 20.344], [8.786, 0.724, 24.332], [3.529, 3.122, 22.323], [5.233, 3.852, 18.768], [0.037, 5.65, 22.519], [1.786, 0.723, 24.333], [5.657, 4.802, 16.819], [5.283, 3.165, 24.278], [0.037, 4.985, 18.499], [3.518, 6.251, 20.276], [1.788, 5.972, 24.334], [3.536, 1.871, 23.907], [8.783, 3.165, 24.278], [3.536, 5.649, 22.519], [5.283, 8.415, 24.28], [8.786, 4.536, 22.807], [5.2, 10.249, 20.78], [7.036, 1.872, 23.905], [3.535, 10.898, 22.519], [8.812, 9.746, 17.188], [1.737, 4.788, 20.59], [5.285, 9.786, 22.808], [3.553, 1.178, 20.214], [7.031, 3.125, 22.322], [5.45, 2.206, 20.125], [8.811, 8.932, 19.064], [8.787, 5.974, 24.332], [8.791, 10.201, 20.76], [7.037, 5.651, 22.517], [1.714, 6.552, 15.537], [1.926, 10.152, 20.736], [8.651, 4.336, 16.562], [0.278, 5.144, 16.077], [8.914, 0.746, 10.308], [3.733, 0.386, 14.745], [0.086, 10.223, 19.054], [2.094, 2.33, 14.943], [5.913, 7.125, 16.568], [4.0, 7.859, 15.739], [6.885, 3.576, 15.822], [3.567, 7.794, 18.829], [7.038, 2.602, 17.81], [7.326, 7.735, 15.095], [6.305, 10.096, 14.778], [7.035, 0.453, 16.926], [3.384, 9.865, 16.602], [0.22, 10.929, 16.976], [6.944, 7.692, 18.608], [5.393, 9.368, 17.182], [7.933, 4.815, 11.058], [5.51, 1.371, 13.05]]}, "notes_on_the_results": {"known_limit": "Where our DFT code holds a lanthanide's 4f shell in the core, it uses pslibrary's PAW files with an added f projector. That projector was set by agreement with VASP, so a repeat in VASP isn't wholly independent. "}, "run_times": ["melt and quench of 2 cells with the learned potential PET-MAD, 64 runs (165 atoms): 3,005 to 5,240 s each on 4 vCPUs (AMD EPYC).", "r²SCAN relaxation in our DFT code, 128 runs (165 atoms): 149 to 958 s each on 16 vCPUs (AMD EPYC, Intel Xeon).", "HSE06 single point in our DFT code, 4 runs (165 atoms): 611 to 1,019 s each on 16 vCPUs (AMD EPYC, Intel Xeon)."]}